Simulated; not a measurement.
{"material": "amorphous Si₇₆Al₁₇Zr₇ oxynitride with 73% N", "family": "silicate glasses and oxynitrides", "design": {"base": "Si", "second": "Al", "second_percent": 17, "third": "Zr", "third_percent": 7, "fourth": null, "fourth_percent": 0, "nitrogen": 73}, "nominal_atomic_percent": {"Al": 7.07, "N": 42.62, "O": 15.76, "Si": 31.63, "Zr": 2.91}, "method": "One cell of this glass, which learned potentials quenched from the melt and DFT then relaxed. One cell's values scatter about the glass's. Springs kept the hot anions from pairing. So fast a quench leaves more disorder than a real glass has, and the composition may really crystallise or unmix. VASP then calculated the cells in r²SCAN+rVV10 at one k-point, without spin. A cell counts as relaxed if no force is over 0.15 eV/Å. A learned potential proposes how the ions follow a strain or a field, and directions in which it slides are pinned. That can leave one cell's modulus a fifth too high. The moduli are Voigt's averages, an upper bound. Neighbours are counted within 1.32 times the cation's usual distance to its three nearest anions, and their means are over the cations. The mean bond length averages each kind of bond's median. The formation energy is from the elements' crystals and molecules, whose runs had their own cutoff and k-meshes, with no correction. The electrons' responses are plain r²SCAN's. The spectrum is of independent electrons on a finer mesh, with the empty bands raised by HSE06's shift. Tauc's line is fitted where α is 30,000 to 200,000 per cm, and no gap is given where it ends well below the cells' lowest transitions. The index is at 633 nm, from ε∞ in a finite field, with that spectrum's dispersion.", "check_against_measurements": {"summary": "Against measurements on dense films and bulk glasses of oxides and oxynitrides, this method's mean error, and its root-mean-square error in a change, were: density 1% low and 5% (45 cases); Young's modulus 18% low and 21% (29 cases); index 1% high and 3% (34 cases); dielectric constant κ 3% low and 37% (76 cases); Tauc gap 13% low and 23% (31 cases, and 1 with no value). Over amorphous materials of all sorts, they were 1% high and 2% for 50 bond lengths, and 1% high and 13% for 53 coordination numbers. No formation energy or thermal conductivity was compared.", "properties": {"density": {"bar": "met", "least_change_taken_as_resolved": "12%"}, "Young's modulus": {"bar": "missed, with an error in a change of 21% (23% among films), against a bar of 11% and 64% for predicting no change", "least_change_taken_as_resolved": "26%"}, "refractive index": {"bar": "missed, with an error in a change of 4.1% among films, against a bar of 3.5% and 19% for predicting no change", "least_change_taken_as_resolved": "7%"}, "dielectric constant κ": {"bar": "missed, with an error in a change of 37% (45% among films), against a bar of 15% and 90% for predicting no change", "least_change_taken_as_resolved": "45%"}, "Tauc gap": {"bar": "missed, with an error in a change of 23%, against a bar of 9% and 39% for predicting no change", "least_change_taken_as_resolved": "26%"}, "mean bond length": {"bar": "missed, with an error in a change of 2.7% among films, against a bar of 2% and 22% for predicting no change", "least_change_taken_as_resolved": "4%"}, "mean coordination number": {"bar": "missed, with an error in a change of 13% (15% among films), against a bar of 10% and 69% for predicting no change", "least_change_taken_as_resolved": "17%"}}}, "atoms_in_the_cell": {"Al": 7, "N": 43, "O": 16, "Si": 32, "Zr": 3}, "density_g_per_cm3": 3.186, "youngs_modulus_gpa": 206.004, "mean_coordination": 4.143, "mean_bond_length_angstrom": 1.792, "formation_energy_ev_per_atom": -1.63, "bulk_modulus_gpa": 144.569, "shear_modulus_gpa": 81.585, "failures": [], "structure_from_the_learned_potential": {"cubic_cell_side_angstrom": 10.508, "positions_angstrom": {"Al": [[9.418, 5.066, 6.878], [0.081, 2.247, 3.061], [1.474, 4.696, 4.543], [9.091, 0.801, 10.281], [5.596, 9.014, 5.857], [3.068, 2.207, 3.419], [0.707, 7.321, 6.034]], "N": [[0.719, 9.03, 1.977], [9.926, 7.833, 7.157], [6.058, 9.393, 4.083], [8.968, 3.345, 6.86], [2.562, 4.127, 7.496], [9.13, 4.61, 0.966], [0.015, 5.419, 8.445], [6.65, 1.23, 7.348], [2.116, 2.107, 9.635], [4.823, 5.564, 6.259], [2.282, 7.005, 7.449], [8.974, 8.735, 3.682], [4.83, 7.455, 2.574], [9.518, 2.382, 9.416], [3.622, 4.45, 10.201], [1.041, 8.332, 4.587], [0.161, 10.444, 10.169], [7.838, 6.003, 6.613], [5.095, 10.399, 1.668], [1.509, 1.103, 3.296], [3.452, 7.626, 9.934], [0.693, 7.796, 9.763], [7.533, 0.658, 0.751], [9.524, 2.032, 1.581], [3.964, 8.051, 5.446], [0.984, 3.993, 0.768], [3.69, 1.675, 7.439], [7.292, 8.941, 6.707], [2.326, 10.265, 5.859], [3.464, 2.458, 1.583], [2.588, 0.035, 0.774], [5.053, 1.015, 9.901], [5.374, 3.48, 8.214], [0.884, 1.869, 7.197], [6.236, 8.788, 10.141], [0.569, 5.45, 5.924], [8.323, 7.259, 8.942], [6.466, 3.843, 5.172], [3.199, 9.523, 3.29], [4.981, 4.98, 3.04], [7.064, 3.172, 2.46], [9.144, 0.686, 6.876], [2.405, 9.852, 8.593]], "O": [[2.818, 6.077, 1.543], [10.467, 6.54, 2.554], [9.766, 1.949, 4.581], [2.557, 5.971, 4.036], [8.953, 8.62, 0.605], [5.057, 7.536, 7.844], [4.767, 9.936, 7.09], [5.313, 6.122, 10.042], [2.581, 3.344, 4.726], [0.349, 4.093, 3.256], [7.751, 0.79, 3.493], [4.76, 2.328, 4.07], [8.211, 10.04, 9.047], [6.682, 6.561, 4.443], [7.184, 5.992, 1.883], [6.56, 4.049, 0.054]], "Si": [[2.171, 8.16, 8.922], [7.733, 10.422, 7.472], [8.214, 7.575, 7.158], [5.305, 1.758, 8.314], [0.06, 8.945, 0.41], [5.108, 7.715, 9.439], [10.483, 8.116, 3.221], [5.278, 4.359, 9.617], [6.065, 6.354, 2.98], [1.739, 0.403, 9.858], [3.678, 6.141, 2.931], [6.085, 10.438, 0.289], [10.047, 7.029, 8.723], [6.495, 5.509, 5.709], [9.787, 2.144, 7.749], [7.477, 4.486, 1.324], [3.962, 6.961, 6.707], [3.289, 10.5, 7.213], [2.247, 2.535, 7.967], [0.026, 5.052, 1.889], [4.003, 0.984, 0.848], [9.959, 3.227, 0.303], [7.888, 1.669, 2.065], [1.935, 10.207, 2.319], [7.67, 9.654, 3.729], [2.662, 8.965, 4.808], [2.52, 3.273, 0.374], [7.917, 8.569, 9.859], [3.589, 6.077, 0.131], [1.432, 5.349, 7.48], [4.818, 9.195, 2.872], [5.771, 3.532, 3.581]], "Zr": [[0.427, 0.557, 5.61], [7.902, 2.228, 5.698], [4.296, 3.574, 6.224]]}}, "structure_relaxed_by_dft": {"cubic_cell_side_angstrom": 10.497, "positions_angstrom": {"Al": [[9.409, 5.056, 6.869], [0.073, 2.248, 3.065], [1.475, 4.702, 4.538], [9.088, 0.798, 10.281], [5.581, 9.016, 5.867], [3.054, 2.196, 3.428], [0.709, 7.328, 6.038]], "N": [[0.709, 9.021, 1.979], [9.914, 7.816, 7.161], [6.037, 9.381, 4.085], [8.957, 3.341, 6.851], [2.56, 4.128, 7.489], [9.131, 4.608, 0.966], [0.002, 5.396, 8.438], [6.65, 1.236, 7.336], [2.106, 2.106, 9.625], [4.804, 5.553, 6.231], [2.272, 7.003, 7.439], [8.957, 8.727, 3.691], [4.819, 7.446, 2.555], [9.51, 2.372, 9.398], [3.638, 4.434, 10.204], [1.025, 8.368, 4.605], [0.158, 10.42, 10.155], [7.834, 5.997, 6.589], [5.092, 10.378, 1.663], [1.491, 1.091, 3.311], [3.453, 7.613, 9.917], [0.692, 7.767, 9.76], [7.537, 0.641, 0.766], [9.523, 2.026, 1.569], [3.959, 8.056, 5.459], [0.988, 4.001, 0.756], [3.69, 1.678, 7.444], [7.286, 8.938, 6.689], [2.354, 10.29, 5.842], [3.454, 2.457, 1.595], [2.585, 0.042, 0.78], [5.058, 1.023, 9.899], [5.381, 3.487, 8.201], [0.891, 1.859, 7.165], [6.225, 8.779, 10.136], [0.562, 5.457, 5.916], [8.299, 7.248, 8.929], [6.45, 3.838, 5.157], [3.188, 9.512, 3.282], [4.975, 4.97, 3.013], [7.07, 3.176, 2.455], [9.147, 0.68, 6.869], [2.396, 9.84, 8.584]], "O": [[2.796, 6.068, 1.533], [10.462, 6.538, 2.558], [9.744, 1.948, 4.579], [2.551, 5.98, 4.03], [8.941, 8.595, 0.605], [5.073, 7.504, 7.832], [4.771, 9.926, 7.119], [5.314, 6.111, 10.031], [2.578, 3.347, 4.723], [0.356, 4.089, 3.252], [7.749, 0.798, 3.499], [4.752, 2.315, 4.065], [8.19, 10.036, 9.042], [6.668, 6.541, 4.428], [7.185, 5.998, 1.873], [6.579, 4.039, 0.046]], "Si": [[2.164, 8.148, 8.912], [7.733, 10.414, 7.455], [8.203, 7.57, 7.142], [5.302, 1.76, 8.307], [0.058, 8.923, 0.41], [5.108, 7.7, 9.428], [10.467, 8.118, 3.228], [5.29, 4.352, 9.613], [6.054, 6.349, 2.961], [1.734, 0.401, 9.851], [3.672, 6.132, 2.914], [6.086, 10.428, 0.292], [10.026, 7.006, 8.726], [6.482, 5.501, 5.7], [9.784, 2.137, 7.729], [7.48, 4.49, 1.322], [3.957, 6.948, 6.701], [3.286, 10.495, 7.218], [2.238, 2.533, 7.957], [0.038, 5.051, 1.881], [4.005, 0.988, 0.855], [9.954, 3.228, 0.288], [7.889, 1.67, 2.065], [1.925, 10.198, 2.317], [7.65, 9.649, 3.743], [2.67, 8.975, 4.809], [2.52, 3.267, 0.377], [7.902, 8.557, 9.853], [3.585, 6.064, 0.128], [1.421, 5.339, 7.477], [4.804, 9.184, 2.868], [5.76, 3.523, 3.562]], "Zr": [[0.437, 0.541, 5.578], [7.876, 2.237, 5.694], [4.299, 3.565, 6.216]]}}, "run_times": ["melt and quench on the learned potential PET-MAD-S 1.6 (with VASP's single points, to correct its pressure), 6 runs (101 to 103 atoms): 5,178 to 6,531 s each on 4 vCPUs (AMD EPYC).", "r²SCAN+rVV10 relaxation in VASP, 6 runs (101 to 103 atoms): 173 to 356 s each on 16 vCPUs (AMD EPYC).", "r²SCAN response to a field in VASP, 4 runs (101 atoms): 612 to 1,602 s each on 16 vCPUs (AMD EPYC, Intel Xeon).", "r²SCAN+rVV10 force constants in VASP, 4 runs (101 atoms): 291 to 607 s each on 16 vCPUs (AMD EPYC).", "r²SCAN+rVV10 elastic constants in VASP, 6 runs (101 to 103 atoms): 608 to 950 s each on 16 vCPUs (AMD EPYC, Intel Xeon).", "HSE06 levels in VASP, 4 runs (101 atoms): 140 to 213 s each on 16 vCPUs (AMD EPYC).", "r²SCAN optical spectrum in VASP, 4 runs (101 atoms): 253 to 866 s each on 16 vCPUs (AMD EPYC)."]}